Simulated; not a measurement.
{"formula": "Ca2Cu4SbAs3", "space_group": "P-4m2", "property": "relaxed structure and formation energy", "method": {"name": "r²SCAN", "program": "dft", "known_error": "On compounds other than oxides and halides in our tests, it missed measured formation enthalpies by 0.06 eV per atom and volumes by 1.6% on average. Its competing phases and elements may have used any of our builds. Put on one zero, their energies agreed within 0.13 meV per atom in nine of ten, but about one magnetic run in fifty ended in another state."}, "notes": ["A learned potential took the relaxation's first steps, and DFT finished it. No distortion of lower symmetry was looked for, except any that an order of spins or orbitals brings, so the crystal may be unstable against one.", "The values with spin–orbit coupling rest on a further run, with no atom moved. All the others leave it out.", "The hull is built from a list of measured and predicted phases of these elements, in the same method. Most of those were relaxed by a learned potential and then loosely by DFT, which in a few left the potential's cell as it was.", "In our tests the cohesive energies of 22 transition metals missed by 0.4 eV per atom on average, and a compound carries its elements' errors in proportion.", "The states at the Fermi level are averaged over about 0.1 eV.", "A label such as Cu1 counts that element's sites, in the structure's order.", "Our list of phases has no other structure of this formula, so none was compared."], "values": {"formation_energy_eV_per_atom": -0.53, "energy_above_hull_meV_per_atom": 48, "cohesive_energy_eV_per_atom": 3.62, "band_gap_eV": 0.0, "states_at_fermi_level_per_eV_per_atom": 0.23, "unenhanced_sommerfeld_coefficient_mJ_per_K2_per_mol_of_atoms": 0.55, "density_g_per_cm3": 6.09, "volume_Å3_per_atom": 18.57, "magnetic_order": "none", "formation_energy_with_spin_orbit_eV_per_atom": -0.529, "band_gap_with_spin_orbit_eV": 0.0, "states_at_fermi_level_with_spin_orbit_per_eV_per_atom": 0.23, "dimensions_of_bonding": 3, "is_polar": false, "nearest_neighbours_Å": {"Cu–As": 2.35, "Cu–Sb": 2.59, "Ca–As": 3.15}, "neighbours": {"Ca": "6 As (4 at 3.15 and 2 at 3.54 Å), 8 Cu (4 at 3.18 and 4 at 3.27 Å) and 2 Sb at 3.54 Å [1 more As at 3.74 Å]", "Cu1 and Cu2": "4 As at 2.51 Å, 4 Cu at 2.98 Å and 4 Ca at 3.18 Å [CuAs₄ tetrahedron, angles 107 to 114°]", "Cu3": "3 As (1 at 2.35 and 2 at 2.59 Å) and 2 Sb at 2.59 Å [CuAs₃, flat, with angles of 109 and 126°]", "Sb": "4 Cu at 2.59 Å, 4 As at 2.98 Å and 4 Ca at 3.54 Å", "As1": "4 Cu at 2.59 Å, 4 Sb at 2.98 Å and 4 Ca at 3.54 Å", "As2": "5 Cu (1 at 2.35 and 4 at 2.51 Å) and 4 Ca at 3.15 Å"}, "lowest_mixture_of_other_formulas": [{"formula": "CaCu4As2", "space_group": "P4_2/mnm", "share_of_atoms": 0.42, "formation_energy_eV_per_atom": -0.422, "structure_is_by_analogy": true}, {"formula": "CaCuAs", "space_group": "P6_3/mmc", "share_of_atoms": 0.3, "formation_energy_eV_per_atom": -0.946, "structure_is_from": "the Materials Project"}, {"formula": "Ca2Cu3As4", "space_group": "C222", "share_of_atoms": 0.18, "formation_energy_eV_per_atom": -0.649, "structure_is_from": "our own calculations"}, {"formula": "Sb", "share_of_atoms": 0.1}], "energy_above_that_mixture_meV_per_atom": 48}, "structure": {"cell": {"a": 4.22, "c": 10.429}, "sites": [["Ca", "2g", 0, 0.5, 0.228], ["Cu", "1a", 0, 0, 0], ["Cu", "1b", 0.5, 0.5, 0], ["Cu", "2g", 0, 0.5, 0.6447], ["Sb", "1c", 0.5, 0.5, 0.5], ["As", "1d", 0, 0, 0.5], ["As", "2g", 0, 0.5, 0.8697]], "relaxed_in": "r²SCAN", "before_relaxation": {"source": "a calculated one from the Alexandria database", "space_group": "P-4m2", "cell": {"a": 4.248, "c": 10.566}, "sites": [["Ca", "2g", 0, 0.5, 0.227], ["Cu", "1a", 0, 0, 0], ["Cu", "1b", 0.5, 0.5, 0], ["Cu", "2g", 0, 0.5, 0.646], ["Sb", "1c", 0.5, 0.5, 0.5], ["As", "1d", 0, 0, 0.5], ["As", "2g", 0, 0.5, 0.8701]]}}, "notes_on_the_results": {"notes": ["Through its 6 As, Ca shares faces with 2 Ca, edges with 2 Ca, 9 Cu and 2 Sb, and corners with 8 Ca (Ca–As–Ca 130 to 142°), 10 Cu and 4 Sb. Through their 4 As, Cu1 and Cu2 each share edges with 4 Ca and 4 Cu, and corners with 8 Ca and 8 Cu (Cu–As–Cu 114 to 123°). Through its 3 As, Cu3 shares edges with 5 Ca and 2 Sb, and corners with 2 Ca, 10 Cu (Cu–As–Cu 109 to 123°) and 4 Sb. Through its 4 As, Sb shares edges with 4 Ca, 4 Cu and 4 Sb, and corners with 8 Ca, 8 Cu and 4 Sb (Sb–As–Sb 180°).", "The formation energy is relative to fcc Ca, fcc Cu, rhombohedral Sb and black As (not its usual form).", "No lower state came from starting with parallel spins.", "Its electrons could fill whole bands, but these overlap the next by at least 1.11 eV."]}, "run_times": {"relaxation_and_ground_state": ["The learned potential PET-MAD, first guess at the structure, which DFT may not use (10 atoms): 16 s on 4 vCPUs (AMD EPYC).", "r²SCAN single point, 5 runs (10 atoms): from 15 s (196 k-points, light settings) to 34 s (486 k-points) on 4 vCPUs (Intel Xeon), summing to 1.9 min.", "r²SCAN relaxation (10 atoms, 196 k-points, 5 steps): 30 s on 4 vCPUs (Intel Xeon).", "r²SCAN single point with band energies (10 atoms, 256 k-points, bands at 126 k-points): 27 s on 16 vCPUs (Intel Xeon).", "r²SCAN single point with density of states (10 atoms, 147 k-points, 1,176-point k-mesh for the density of states): 32 s on 4 vCPUs (Intel Xeon).", "r²SCAN+SOC single point with density of states (10 atoms, 147 k-points, 1,176-point k-mesh for the density of states): 26 s on 16 vCPUs (AMD EPYC).", "Together these used 27 vCPU-minutes."]}}